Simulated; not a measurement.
{"material": "amorphous Si₅₁B₃₁Al₁₈ oxide", "family": "silicate glasses and oxynitrides", "design": {"base": "Si", "second": "Al", "second_percent": 18, "third": "B", "third_percent": 31, "fourth": null, "fourth_percent": 0, "nitrogen": 0}, "nominal_atomic_percent": {"Al": 6.53, "B": 11.25, "O": 63.7, "Si": 18.51}, "method": "One cell of this glass, which learned potentials quenched from the melt and DFT then relaxed. One cell's values scatter about the glass's. Springs kept the hot anions from pairing. So fast a quench leaves more disorder than a real glass has, and the composition may really crystallise or unmix. VASP then calculated the cells in r²SCAN+rVV10 at one k-point, without spin. A learned potential proposes how the ions follow a strain or a field, and directions in which it slides are pinned. That can leave one cell's modulus a fifth too high. The moduli are Voigt's averages, an upper bound. Neighbours are counted within 1.32 times the cation's usual distance to its three nearest anions, and their means are over the cations. The mean bond length averages each kind of bond's median. The formation energy is from the elements' crystals and molecules, with no correction. The electrons' responses are plain r²SCAN's. The spectrum is of independent electrons on a finer mesh, with the empty bands raised by HSE06's shift. Tauc's line is fitted where α is 30,000 to 200,000 per cm, and no gap is given where it ends well below the cells' lowest transitions. The index is at 633 nm, from ε∞ in a finite field, with that spectrum's dispersion.", "check_against_measurements": {"summary": "Against measurements on dense films and bulk glasses of oxides and oxynitrides, this method's mean error, and its root-mean-square error in a change, were: density 1% low and 5% (45 cases); Young's modulus 18% low and 21% (29 cases); index 1% high and 3% (34 cases); dielectric constant κ 3% low and 37% (76 cases); Tauc gap 13% low and 23% (31 cases, and 1 with no value). Over amorphous materials of all sorts, they were 1% high and 2% for 50 bond lengths, and 1% high and 13% for 53 coordination numbers. No formation energy or thermal conductivity was compared.", "properties": {"density": {"bar": "met", "least_change_taken_as_resolved": "12%"}, "Young's modulus": {"bar": "missed, with an error in a change of 21% (23% among films), against a bar of 11% and 64% for predicting no change", "least_change_taken_as_resolved": "26%"}, "refractive index": {"bar": "missed, with an error in a change of 4.1% among films, against a bar of 3.5% and 19% for predicting no change", "least_change_taken_as_resolved": "7%"}, "dielectric constant κ": {"bar": "missed, with an error in a change of 37% (45% among films), against a bar of 15% and 90% for predicting no change", "least_change_taken_as_resolved": "45%"}, "Tauc gap": {"bar": "missed, with an error in a change of 23%, against a bar of 9% and 39% for predicting no change", "least_change_taken_as_resolved": "26%"}, "mean bond length": {"bar": "missed, with an error in a change of 2.7% among films, against a bar of 2% and 22% for predicting no change", "least_change_taken_as_resolved": "4%"}, "mean coordination number": {"bar": "missed, with an error in a change of 13% (15% among films), against a bar of 10% and 69% for predicting no change", "least_change_taken_as_resolved": "17%"}}}, "atoms_in_the_cell": {"Al": 7, "B": 11, "O": 65, "Si": 19}, "density_g_per_cm3": 2.173, "youngs_modulus_gpa": 52.131, "mean_coordination": 3.703, "mean_bond_length_angstrom": 1.584, "formation_energy_ev_per_atom": -2.848, "bulk_modulus_gpa": 32.951, "shear_modulus_gpa": 21.083, "failures": [], "structure_from_the_learned_potential": {"cubic_cell_side_angstrom": 11.294, "positions_angstrom": {"Al": [[0.846, 3.774, 2.088], [11.112, 6.193, 9.561], [1.721, 9.387, 2.224], [9.785, 8.981, 3.257], [2.9, 4.135, 5.573], [4.017, 8.654, 4.328], [8.592, 4.323, 5.245]], "B": [[0.19, 10.922, 1.91], [6.13, 7.56, 5.183], [0.104, 0.091, 9.306], [0.634, 7.941, 7.672], [6.95, 7.174, 7.424], [1.693, 4.01, 10.878], [11.238, 4.488, 5.26], [6.892, 2.361, 2.647], [3.436, 11.273, 2.817], [10.948, 5.253, 0.423], [2.688, 10.818, 9.339]], "O": [[10.528, 0.774, 8.475], [7.772, 7.714, 8.407], [9.516, 1.748, 10.648], [5.725, 8.548, 4.343], [6.984, 7.784, 6.215], [0.148, 7.05, 6.761], [0.742, 5.109, 10.789], [6.12, 6.837, 10.247], [8.564, 5.087, 6.794], [10.539, 5.6, 4.892], [5.59, 6.292, 5.055], [1.636, 3.223, 0.637], [7.071, 3.435, 1.824], [3.805, 4.524, 4.184], [8.019, 5.002, 3.765], [1.169, 9.113, 7.222], [4.209, 2.305, 11.145], [0.701, 1.18, 5.28], [1.188, 7.272, 4.287], [9.643, 1.031, 4.211], [9.652, 7.796, 2.011], [4.104, 0.328, 1.697], [5.992, 2.412, 3.702], [5.686, 5.551, 2.534], [5.906, 0.405, 11.051], [8.531, 10.125, 3.242], [8.362, 7.992, 10.991], [10.078, 8.232, 4.776], [2.675, 11.05, 6.153], [6.603, 9.531, 9.891], [1.718, 5.186, 2.641], [10.878, 10.82, 10.452], [0.061, 9.872, 2.86], [7.698, 1.266, 2.481], [1.793, 7.743, 1.791], [8.895, 2.834, 8.236], [0.398, 2.532, 3.158], [7.94, 5.866, 1.249], [2.573, 3.96, 9.857], [10.43, 0.397, 1.553], [3.455, 8.661, 5.964], [7.675, 4.858, 9.324], [4.028, 4.198, 6.907], [5.121, 4.409, 9.689], [3.596, 7.007, 3.494], [10.361, 3.376, 5.215], [7.738, 2.872, 5.566], [3.308, 9.99, 8.428], [2.955, 2.295, 5.94], [1.222, 4.438, 5.586], [10.68, 4.563, 1.48], [5.451, 1.82, 6.323], [3.344, 11.157, 10.488], [7.823, 0.533, 9.097], [10.265, 5.001, 8.743], [7.169, 0.399, 4.903], [0.568, 7.608, 8.986], [10.211, 6.318, 11.199], [2.955, 0.854, 3.742], [1.437, 10.899, 1.381], [4.097, 2.183, 8.561], [8.368, 10.808, 0.132], [1.437, 0.025, 9.025], [3.235, 9.843, 3.147], [6.047, 6.186, 7.765]], "Si": [[4.035, 3.228, 9.832], [10.887, 1.982, 4.413], [6.581, 1.892, 5.16], [8.263, 0.311, 3.695], [7.161, 10.98, 10.344], [9.769, 0.315, 0.085], [7.185, 8.026, 9.894], [11.112, 7.124, 5.181], [4.26, 2.617, 7.019], [8.838, 4.469, 8.243], [1.984, 6.689, 2.993], [2.672, 9.647, 6.954], [4.737, 5.745, 3.806], [8.953, 7.031, 0.832], [7.216, 4.96, 2.385], [4.365, 0.71, 0.119], [2.283, 0.966, 5.226], [9.157, 1.5, 9.052], [6.2, 5.528, 9.258]]}}, "structure_relaxed_by_dft": {"cubic_cell_side_angstrom": 11.286, "positions_angstrom": {"Al": [[0.842, 3.767, 2.097], [11.106, 6.188, 9.573], [1.719, 9.384, 2.235], [9.778, 8.975, 3.258], [2.893, 4.135, 5.575], [4.027, 8.642, 4.317], [8.598, 4.338, 5.234]], "B": [[0.191, 10.925, 1.91], [6.148, 7.556, 5.167], [0.108, 0.09, 9.297], [0.634, 7.933, 7.679], [6.967, 7.162, 7.408], [1.686, 4.003, 10.874], [11.23, 4.477, 5.272], [6.887, 2.362, 2.629], [3.437, 11.269, 2.821], [10.931, 5.24, 0.43], [2.694, 10.812, 9.335]], "O": [[10.524, 0.777, 8.464], [7.784, 7.694, 8.404], [9.524, 1.76, 10.635], [5.737, 8.547, 4.328], [7.013, 7.772, 6.196], [0.124, 7.046, 6.77], [0.734, 5.099, 10.786], [6.112, 6.845, 10.23], [8.549, 5.094, 6.788], [10.519, 5.586, 4.9], [5.6, 6.286, 5.038], [1.631, 3.218, 0.646], [7.078, 3.439, 1.808], [3.802, 4.509, 4.184], [8.025, 5.007, 3.748], [1.188, 9.09, 7.209], [4.209, 2.315, 11.148], [0.693, 1.16, 5.278], [1.185, 7.252, 4.312], [9.625, 1.022, 4.205], [9.656, 7.789, 2.013], [4.105, 0.323, 1.701], [5.979, 2.417, 3.683], [5.682, 5.545, 2.525], [5.903, 0.414, 11.049], [8.518, 10.111, 3.226], [8.357, 7.999, 10.984], [10.06, 8.224, 4.776], [2.679, 11.034, 6.155], [6.607, 9.534, 9.868], [1.703, 5.176, 2.66], [10.872, 10.815, 10.448], [0.056, 9.863, 2.86], [7.685, 1.259, 2.463], [1.778, 7.738, 1.809], [8.893, 2.839, 8.217], [0.392, 2.531, 3.171], [7.93, 5.873, 1.233], [2.561, 3.948, 9.843], [10.424, 0.406, 1.554], [3.475, 8.643, 5.957], [7.662, 4.85, 9.317], [4.02, 4.2, 6.908], [5.109, 4.412, 9.677], [3.592, 6.995, 3.501], [10.349, 3.363, 5.222], [7.732, 2.889, 5.537], [3.321, 9.98, 8.426], [2.949, 2.29, 5.942], [1.218, 4.433, 5.609], [10.663, 4.548, 1.487], [5.449, 1.837, 6.311], [3.342, 11.166, 10.485], [7.813, 0.552, 9.09], [10.252, 5.007, 8.747], [7.148, 0.406, 4.884], [0.568, 7.604, 8.998], [10.202, 6.318, 11.2], [2.951, 0.854, 3.747], [1.447, 10.904, 1.398], [4.097, 2.178, 8.559], [8.362, 10.815, 0.129], [1.44, 0.015, 9.018], [3.236, 9.836, 3.154], [6.048, 6.184, 7.751]], "Si": [[4.028, 3.226, 9.827], [10.869, 1.969, 4.419], [6.573, 1.905, 5.143], [8.246, 0.304, 3.678], [7.154, 10.985, 10.334], [9.766, 0.324, 0.084], [7.186, 8.03, 9.881], [11.091, 7.114, 5.191], [4.255, 2.62, 7.018], [8.831, 4.472, 8.235], [1.976, 6.68, 3.008], [2.691, 9.628, 6.952], [4.734, 5.731, 3.801], [8.95, 7.036, 0.829], [7.216, 4.964, 2.372], [4.362, 0.715, 0.127], [2.279, 0.958, 5.233], [9.155, 1.509, 9.039], [6.191, 5.529, 9.248]]}}, "run_times": ["melt and quench on the learned potential PET-MAD-S 1.6, 6 runs (99 to 102 atoms): 4,440 to 6,508 s each on 4 vCPUs (AMD EPYC).", "r²SCAN+rVV10 relaxation in VASP, 6 runs (99 to 102 atoms): 203 to 612 s each on 16 vCPUs (Intel Xeon).", "r²SCAN response to a field in VASP, 4 runs (99 to 102 atoms): 686 to 1,611 s each on 16 vCPUs (AMD EPYC, Intel Xeon).", "r²SCAN response to a field in VASP (again, by damped steps, as the Born charges had missed their sum rule), 3 runs (99 to 102 atoms): 1,085 to 1,259 s each on 16 vCPUs (AMD EPYC, Intel Xeon).", "r²SCAN+rVV10 force constants in VASP, 4 runs (99 to 102 atoms): 457 to 504 s each on 16 vCPUs (AMD EPYC, Intel Xeon).", "r²SCAN+rVV10 elastic constants in VASP, 5 runs (99 to 102 atoms): 622 to 1,290 s each on 16 vCPUs (AMD EPYC, Intel Xeon).", "HSE06 levels in VASP, 4 runs (99 to 102 atoms): 102 to 225 s each on 16 vCPUs (AMD EPYC, Intel Xeon).", "r²SCAN optical spectrum in VASP, 4 runs (99 to 102 atoms): 324 to 579 s each on 16 vCPUs (AMD EPYC, Intel Xeon).", "r²SCAN+rVV10 elastic constants in VASP, with no result: 1,101 s on 16 vCPUs (AMD EPYC)."]}